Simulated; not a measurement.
{"material": "amorphous SiO₂/largely crystalline HfO₂ with an oxide layer of 75% C and 25% Ag", "family": "dipole layers between amorphous silica and largely crystalline hafnia", "design": {"dopant": "C", "codopant": "Ag", "share": 25}, "added_cations_1e14_per_cm2": {"Ag": 1.81, "C": 5.44}, "method": "Learned potentials made this structure. NEP89 quenched the two films, and PET-MAD relaxed them, and then, with every mass set to 25 u, melted the middle of the stack at 5000 K, held it at 3200 K for 4.5 ps, cooled it to 1400 K in 9 ps and then to 100 K, and relaxed it. r²SCAN at 500 eV (PAW, Γ point, dipole correction) then relaxed it for up to 12 steps, towards 0.12 eV/Å. Atoms tagged 0 stayed where the potentials put them, and those tagged 2 moved as one body. The undoped stacks' and crystalline oxides' values were calculated beforehand in the DFT code, with the same PAW files. A threshold shift is the vacuum step of a blank, which is the same stack with a layer of HfO₂, less this stack's. In trials with C alone, no chain of bonds joined the silica to the hafnia in 12 of 16 cells. The shift of such a cell is that of two separate faces with the oxide between them, and not of a bonded gate stack. About half of the carbon was free CO₂.", "check_against_measurements": "This method missed its check: for six elements, differences between mean shifts were 0.32 V off, where 0.25 was allowed and predicting no change gives 0.44. That supports a large change's direction, and not its size. The other quantities are unchecked. No measured shift was compared for Ag. No measured shift was compared for C.", "limits": "There is no silicon channel, gate metal or fixed charge, and the layer was put at the interface by hand. The potentials have no explicit long-range electrostatics. PET-MAD's energies favour large dipoles more than r²SCAN's do, so it probably exaggerates differences between layers. The slab's free faces can set its gap. The melt's height is fixed by an assumed volume for each oxide, which the added thickness mostly repeats.", "note": "This is one small glass. Its step scatters from glass to glass by 0.6 to 1.2 V, depending on the layer, so only the mean of many is a prediction. A state's shares are as the DFT code divides it among the atoms, and another division would give other shares.", "zero_of_the_shifts": "The blank only adds HfO₂ to HfO₂, which should shift nothing, yet its vacuum step lies 0.26 ± 0.05 V from that of the stack with no layer, for an unknown cause. So the zero of these shifts is unsure by about that much, and those from the blank were mostly more negative than the measured ones.", "threshold_shift_of_all_cells_V": {"mean": -0.97, "standard_error": 0.121, "cells": 117, "mean_from_the_stack_with_no_layer": -0.696}, "r2SCAN": {"vacuum_step_hafnia_less_silica_eV": -0.254, "slab_gap_eV": 3.259, "highest_filled_state_shares": {"O": 0.83, "Si": 0.0, "Hf": 0.01, "C": 0.02, "Ag": 0.14}, "lowest_empty_state_shares": {"O": 0.49, "Si": 0.05, "Hf": 0.04, "C": 0.05, "Ag": 0.37}, "threshold_shift_V": -1.364, "largest_force_left_eV_per_angstrom": 1.988, "dopants": {"Ag": {"effective_coordination_number": 4.73, "oxygen_bond_angstrom": 2.508, "share_of_its_oxygens_on_Si": 0.0, "share_of_its_oxygens_on_Hf": 0.73}, "C": {"effective_coordination_number": 2.3, "oxygen_bond_angstrom": 1.205, "share_of_its_oxygens_on_Si": 0.0, "share_of_its_oxygens_on_Hf": 0.43}}, "Si_O_Si_bridges": 48, "oxygens_on_one_Si": 0, "O_O_bonds": 0}, "structure_from_the_learned_potentials": {"cell_angstrom": [10.5, 10.5, 30.0], "elements": "O O O O O O Si Si O Si Si O Si Si O O O Si O O O O O Si O Si O O O O O O Si O O Si Si Si O Si O O O O Si O O O Si O O Si Si Si O Si O O O Si O Si O O O Si O O O Si O O O Hf O Hf O O Hf O O O O O Hf Hf O O O O O O Hf O Hf O O O O Hf O O O O O O Hf Hf Hf Hf O O Hf O O O Hf Hf O O O Hf O O O Hf Hf Hf O Hf O O O Hf Hf O O Hf O O O O O Hf C O O C Ag C O Ag O O C O O C O O O O C O O", "tags": "010010110101110000001111100001100101110110010101000011100010001111111111211221122212122212112112111122211112121122222122212122222121121112112111111111111111111111111", "positions_angstrom": [[6.141, 8.973, 7.421], [10.164, 3.774, 11.873], [9.391, 1.949, 9.18], [10.166, 5.298, 6.374], [0.838, 7.67, 9.975], [6.963, 2.756, 8.533], [8.328, 3.193, 9.273], [0.838, 10.019, 12.998], [1.742, 6.793, 5.602], [4.502, 8.752, 10.577], [8.683, 5.002, 6.981], [8.896, 0.405, 11.25], [8.6, 3.598, 12.211], [3.598, 9.911, 13.159], [5.403, 3.307, 6.575], [3.148, 7.397, 7.779], [1.824, 9.548, 8.104], [3.17, 6.574, 6.375], [3.683, 3.306, 8.553], [4.172, 9.455, 9.17], [5.925, 9.211, 11.243], [8.393, 2.245, 13.112], [9.154, 6.912, 11.398], [3.328, 3.559, 10.089], [4.473, 7.152, 10.339], [0.199, 6.823, 6.125], [8.494, 9.266, 6.697], [4.538, 7.1, 5.646], [6.724, 8.22, 5.125], [3.308, 2.106, 10.787], [2.047, 3.319, 12.703], [7.877, 6.436, 6.759], [0.592, 8.653, 8.691], [1.844, 4.219, 10.292], [10.077, 9.801, 9.174], [9.035, 0.418, 9.645], [0.248, 7.28, 11.435], [6.382, 9.042, 12.802], [7.638, 0.006, 8.935], [7.721, 6.383, 11.969], [5.009, 9.274, 13.739], [3.407, 5.007, 6.626], [8.854, 4.558, 8.554], [1.049, 5.971, 12.057], [5.357, 8.448, 6.064], [7.993, 4.99, 12.816], [4.016, 9.436, 6.406], [3.695, 1.053, 13.096], [8.147, 7.855, 5.915], [7.968, 3.675, 6.295], [6.979, 1.038, 6.587], [7.304, 10.127, 7.408], [2.568, 1.828, 12.195], [5.279, 5.777, 10.052], [7.395, 10.217, 13.257], [4.506, 4.257, 7.542], [0.11, 7.644, 7.527], [5.345, 5.358, 8.455], [7.04, 7.547, 12.912], [3.329, 9.028, 7.854], [9.567, 7.525, 5.147], [6.842, 2.643, 6.923], [7.866, 3.381, 10.798], [9.974, 0.128, 13.658], [3.407, 9.228, 11.686], [8.66, 0.641, 12.832], [4.446, 4.557, 10.747], [2.164, 9.688, 13.92], [6.742, 6.01, 10.72], [1.151, 4.361, 11.755], [0.433, 8.603, 12.341], [1.336, 0.764, 12.032], [10.414, 3.562, 24.873], [3.435, 9.255, 19.526], [1.751, 8.053, 19.253], [10.412, 10.252, 23.348], [5.163, 9.134, 23.06], [6.903, 5.226, 21.172], [5.142, 6.667, 20.718], [5.162, 6.412, 22.861], [5.163, 3.883, 23.051], [6.911, 3.563, 24.87], [6.941, 2.516, 20.941], [8.662, 9.138, 23.055], [5.182, 1.382, 20.723], [6.913, 5.001, 23.341], [10.415, 6.368, 24.813], [10.41, 1.119, 24.824], [3.474, 6.764, 13.65], [1.662, 9.133, 23.056], [10.432, 5.26, 21.191], [1.674, 5.285, 19.217], [1.662, 7.66, 24.444], [3.408, 7.779, 21.037], [3.451, 3.955, 19.662], [8.664, 3.888, 23.059], [0.692, 9.308, 17.267], [1.709, 0.093, 19.34], [5.599, 2.232, 15.023], [6.825, 9.247, 19.473], [5.17, 1.162, 22.864], [8.663, 6.415, 22.858], [3.41, 8.808, 24.875], [6.915, 0.02, 21.168], [5.09, 8.031, 19.195], [5.109, 2.785, 19.188], [6.904, 3.94, 19.536], [1.663, 2.414, 24.449], [8.606, 6.566, 20.677], [5.162, 7.662, 24.447], [8.225, 7.676, 18.73], [1.707, 2.835, 19.234], [10.415, 4.999, 23.341], [3.413, 6.366, 24.817], [1.667, 6.41, 22.859], [10.411, 8.81, 24.872], [3.413, 10.247, 23.346], [0.102, 9.37, 19.333], [6.912, 6.369, 24.816], [6.913, 8.811, 24.873], [8.664, 1.167, 22.864], [1.69, 1.437, 20.791], [1.665, 3.88, 23.055], [5.147, 5.234, 19.279], [3.414, 3.56, 24.872], [3.414, 4.998, 23.342], [8.662, 7.665, 24.443], [5.164, 2.415, 24.446], [3.415, 1.118, 24.816], [8.692, 1.287, 20.707], [1.659, 1.16, 22.866], [10.238, 7.776, 20.619], [6.944, 7.785, 20.921], [6.913, 10.253, 23.348], [10.399, 3.906, 19.612], [10.441, 0.009, 21.162], [3.371, 5.264, 21.204], [8.663, 2.414, 24.45], [3.459, 0.02, 21.194], [8.746, 2.656, 19.179], [6.917, 1.12, 24.824], [8.697, 10.279, 19.26], [3.448, 2.552, 21.094], [1.642, 6.683, 20.735], [0.62, 2.931, 16.398], [1.955, 7.925, 16.049], [1.144, 2.143, 15.75], [7.65, 2.37, 16.834], [4.885, 8.66, 16.318], [7.485, 7.533, 17.583], [6.92, 8.703, 17.319], [1.716, 6.198, 17.307], [2.967, 9.42, 17.338], [10.417, 2.532, 21.063], [2.788, 6.064, 14.261], [5.188, 0.026, 19.212], [2.11, 5.337, 14.867], [5.302, 3.334, 14.829], [0.079, 3.746, 17.042], [8.194, 1.43, 16.46], [5.009, 4.439, 14.639], [8.683, 5.115, 19.285], [1.854, 8.884, 16.871], [7.328, 6.497, 16.99], [7.085, 3.334, 17.182]]}, "structure_after_r2SCAN": {"cell_angstrom": [10.5, 10.5, 30.0], "elements": "O O O O O O Si Si O Si Si O Si Si O O O Si O O O O O Si O Si O O O O O O Si O O Si Si Si O Si O O O O Si O O O Si O O Si Si Si O Si O O O Si O Si O O O Si O O O Si O O O Hf O Hf O O Hf O O O O O Hf Hf O O O O O O Hf O Hf O O O O Hf O O O O O O Hf Hf Hf Hf O O Hf O O O Hf Hf O O O Hf O O O Hf Hf Hf O Hf O O O Hf Hf O O Hf O O O O O Hf C O O C Ag C O Ag O O C O O C O O O O C O O", "tags": "010010110101110000001111100001100101110110010101000011100010001111111111211221122212122212112112111122211112121122222122212122222121121112112111111111111111111111111", "positions_angstrom": [[6.141, 8.973, 7.421], [10.201, 3.772, 11.89], [9.391, 1.949, 9.18], [10.166, 5.298, 6.374], [0.851, 7.664, 9.963], [6.963, 2.756, 8.533], [8.334, 3.19, 9.274], [0.86, 10.003, 13.017], [1.742, 6.793, 5.602], [4.516, 8.744, 10.577], [8.683, 5.002, 6.981], [8.919, 0.392, 11.248], [8.634, 3.59, 12.216], [3.623, 9.868, 13.184], [5.403, 3.307, 6.575], [3.148, 7.397, 7.779], [1.824, 9.548, 8.104], [3.17, 6.574, 6.375], [3.683, 3.306, 8.553], [4.172, 9.455, 9.17], [5.948, 9.203, 11.212], [8.42, 2.231, 13.092], [9.191, 6.879, 11.375], [3.348, 3.547, 10.104], [4.491, 7.147, 10.326], [0.199, 6.823, 6.125], [8.494, 9.266, 6.697], [4.538, 7.1, 5.646], [6.724, 8.22, 5.125], [3.322, 2.099, 10.809], [2.091, 3.325, 12.724], [7.877, 6.436, 6.759], [0.592, 8.653, 8.691], [1.869, 4.21, 10.312], [10.077, 9.801, 9.174], [9.038, 0.416, 9.652], [0.277, 7.271, 11.438], [6.406, 9.033, 12.775], [7.638, 0.006, 8.935], [7.756, 6.371, 11.955], [5.047, 9.237, 13.702], [3.407, 5.007, 6.626], [8.854, 4.558, 8.554], [1.09, 5.977, 12.066], [5.357, 8.448, 6.064], [8.025, 4.986, 12.808], [4.016, 9.436, 6.406], [3.725, 1.019, 13.121], [8.147, 7.855, 5.915], [7.968, 3.675, 6.295], [6.979, 1.038, 6.587], [7.304, 10.127, 7.408], [2.609, 1.82, 12.234], [5.296, 5.769, 10.061], [7.419, 10.207, 13.23], [4.506, 4.257, 7.542], [0.11, 7.644, 7.527], [5.345, 5.358, 8.455], [7.08, 7.545, 12.877], [3.329, 9.028, 7.854], [9.567, 7.525, 5.147], [6.842, 2.643, 6.923], [7.901, 3.385, 10.797], [9.995, 0.116, 13.665], [3.428, 9.214, 11.688], [8.691, 0.631, 12.835], [4.476, 4.54, 10.746], [2.181, 9.643, 13.914], [6.766, 6.0, 10.708], [1.188, 4.363, 11.782], [0.429, 8.613, 12.317], [1.37, 0.764, 12.069], [11.137, 3.634, 24.852], [4.116, 9.322, 19.494], [2.434, 8.1, 19.222], [11.135, 10.325, 23.326], [5.885, 9.207, 23.039], [7.635, 5.341, 21.171], [5.878, 6.749, 20.676], [5.884, 6.485, 22.84], [5.886, 3.955, 23.03], [7.633, 3.636, 24.849], [7.628, 2.6, 20.985], [9.385, 9.21, 23.034], [5.885, 1.459, 20.708], [7.635, 5.074, 23.32], [11.138, 6.441, 24.792], [11.133, 1.192, 24.803], [3.904, 6.216, 13.715], [2.384, 9.205, 23.035], [11.135, 5.334, 21.171], [2.336, 5.364, 19.196], [2.384, 7.733, 24.424], [4.146, 7.86, 20.978], [4.141, 4.033, 19.635], [9.386, 3.96, 23.038], [1.382, 9.396, 17.277], [2.398, 0.13, 19.355], [5.618, 1.157, 15.756], [7.557, 9.356, 19.413], [5.893, 1.234, 22.842], [9.385, 6.487, 22.837], [4.132, 8.881, 24.854], [7.619, 0.083, 21.138], [5.831, 8.121, 19.109], [5.834, 2.87, 19.183], [7.61, 4.019, 19.58], [2.385, 2.486, 24.428], [9.4, 6.67, 20.691], [5.884, 7.734, 24.426], [9.485, 7.937, 18.794], [2.413, 2.895, 19.21], [11.137, 5.072, 23.32], [4.136, 6.438, 24.796], [2.39, 6.482, 22.838], [11.133, 8.882, 24.851], [4.135, 10.319, 23.326], [0.749, 9.401, 19.358], [7.634, 6.442, 24.795], [7.635, 8.883, 24.852], [9.386, 1.24, 22.843], [2.38, 1.505, 20.765], [2.387, 3.953, 23.034], [5.871, 5.334, 19.254], [4.136, 3.632, 24.851], [4.136, 5.071, 23.321], [9.384, 7.737, 24.422], [5.887, 2.488, 24.425], [4.138, 1.19, 24.795], [9.386, 1.394, 20.692], [2.381, 1.233, 22.845], [11.037, 7.877, 20.786], [7.703, 7.855, 20.781], [7.635, 10.325, 23.327], [11.105, 4.003, 19.592], [11.12, 0.094, 21.138], [4.097, 5.345, 21.163], [9.386, 2.487, 24.429], [4.193, 0.091, 21.158], [9.387, 2.802, 19.173], [7.64, 1.192, 24.803], [9.388, 10.484, 19.207], [4.147, 2.633, 21.055], [2.362, 6.752, 20.71], [1.458, 2.899, 16.582], [2.606, 8.016, 16.025], [2.117, 2.118, 16.049], [8.255, 2.96, 16.683], [5.694, 8.695, 16.618], [8.955, 7.838, 17.533], [7.959, 8.67, 17.393], [1.233, 6.47, 17.309], [3.659, 9.491, 17.325], [11.115, 2.612, 21.012], [3.166, 5.701, 14.448], [5.918, 0.112, 19.166], [2.41, 5.163, 15.158], [5.169, 2.191, 15.519], [0.786, 3.702, 17.102], [8.923, 2.199, 16.116], [4.734, 3.236, 15.289], [9.371, 5.275, 19.246], [2.537, 8.96, 16.858], [9.397, 7.081, 16.646], [7.547, 3.751, 17.175]]}, "run_times": ["melt and quench of 2 cells with the learned potential PET-MAD, 64 runs (165 atoms): 2,186 to 5,695 s each on 4 vCPUs (AMD EPYC, Intel Xeon).", "r²SCAN relaxation, 126 runs (165 atoms): 220 to 1,682 s each on 16 vCPUs (AMD EPYC, Intel Xeon).", "HSE06 single point, 4 runs (165 atoms): 579 to 944 s each on 16 vCPUs (AMD EPYC, Intel Xeon)."]}